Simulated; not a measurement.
{"title": "The residual resistivity of VSi2 (C40) with vacancies on sites of Si, 5.8 for each 100 of all its sites, which is 9% of its Si sites", "composition, at.%": {"V": 35.4, "Si": 64.6}, "the perfect crystal": "VSi2 (C40), P6_222 (180)", "series": ["The residual resistivity of VSi2 (C40) with vacancies on sites of Si", "The residual resistivity of VSi2 (C40) with defects, about 6 for each 100 of all the crystal's sites", "The residual resistivity of silicides with vacancies on sites of Si, about 6 for each 100 of all the crystal's sites"], "method": "The Kubo–Greenwood formula, summed by our own script on the levels and velocities of plane-wave PAW DFT in VASP 6.6.1, in PBEsol, r²SCAN and LDA, all on structures that PBEsol relaxed at 400 eV on 2×2×2 k-points. Each method has one self-consistent run on each cell, on 8 other inequivalent k-points, at 400 eV, with a Gaussian smearing of 0.1 eV and the PBE PAW datasets Si and V_pv. The moments are collinear and began parallel, but were free to turn over, and no other magnetic order was tried. Each spin's resistivity is fitted alone, and the two are combined in parallel, as if no spin flipped. PBEsol comes first, since r²SCAN tends to overestimate metals' moments. Since weak moments are easily lost, each run's charge first settled without spin, and moments of 1.2 μB on each V then had 20 steps of plain mixing, before Pulay's. The atoms' relaxation lacked that care, and may have had smaller moments or none. The perfect crystal was run without spin. A periodic cell conducts perfectly by itself, so each one's conductivity, as a mean over directions, was summed with an added scattering rate η of 0.1 to 0.5 eV (a Lorentzian's half width), and fitted to 1/(ρ + aη) + cη. The result is the cells' mean ρ, and the extrapolation is our own. The atoms are at rest, so it leaves out phonons, as well as grain boundaries, surfaces, spin–orbit coupling and localisation beyond the cell.", "structures found by": "Three supercells of different shapes each had 63 V and 126 Si sites. In each, 11 random Si atoms were taken out. Each cell was shaken and relaxed on the learned potential PET-MAD, and PBEsol then relaxed its atoms and its cell. The disorder is frozen in, and wasn't annealed. We didn't calculate whether the crystal would hold so much, or would hold it in this form, so a real film may instead have other defects, clusters or a second phase.", "our tests": "We compared about 680 of our results with about 3 defects for each 100 sites, in PBEsol, with the dilute limit by another method and program, which they needn't match exactly. In hosts with ample carriers, about 530 defects with no spin gave a median of 0.99 times that limit, with four fifths between 0.78 and 1.22 times, and all between 0.3 and 2.5. Another 70 weak scatterers, whose limit is under 5 µΩ·cm, gave 0.8 to 2.3 times, and 34 that were run with spin 0.2 to 1.9. In semimetals and other hosts with few carriers, 46 gave 0.1 to 3.3 times. That leaves out the cases that we call unresolved and ten whose guests lay in another place, and no larger amount was compared. The functionals share these errors, so their spread is no bound on them.", "lab check": "This method narrowly passed its lab check on crystals. r²SCAN (or PBEsol, for three with moments) was off by a factor of 1.32 on average, where our limit for passing is 1.35, against the measured residual resistivities of 21 crystals with 2 to 26% of vacancies or solutes. It gave 0.6 to 1.3 times the measured value, but 3.5 times for one nitride whose perfect crystal is unstable. It put in the right order all ten pairs that differ only in amount, and whose measured values differ by over 20%. None had interstitials or exchanged atoms, and none was of NiAl, TiN, Ru, Mo, Rh or Ir.", "doubts": ["Its moments began parallel, and its electrons' spins never flip. Unaligned moments or spin–orbit coupling could raise the value. r²SCAN tends to overestimate metals' moments.", "Some of these results are doubtful; see the notes after them."], "results": {"PBEsol": {"the residual resistivity, in µΩ·cm": 164, "the same from each cell alone, µΩ·cm": [164, 158, 172], "the same from η of 0.2 to 0.6 eV, µΩ·cm": 170, "the same for each spin alone, along the starting moments and against them, as a mean over the cells with spin, µΩ·cm": [330, 330], "the same for the perfect crystal, which should give zero, µΩ·cm": 18.7, "states at the Fermi level, per eV and atom": 0.52, "the perfect crystal's states there": 0.72, "mean and largest size of an atom's moment, μB": [0.0, 0.14], "each cell's net moment and the sum of its atoms' moments' sizes, μB": [[0.0, 0.0], [0.0, 0.0]]}, "r²SCAN": {"the residual resistivity, in µΩ·cm": 177, "the same from each cell alone, µΩ·cm": [177, 174, 180], "the same from η of 0.2 to 0.6 eV, µΩ·cm": 181, "the same for each spin alone, along the starting moments and against them, as a mean over the cells with spin, µΩ·cm": [360, 350], "the same for the perfect crystal, which should give zero, µΩ·cm": 17.2, "states at the Fermi level, per eV and atom": 0.47, "the perfect crystal's states there": 0.66, "mean and largest size of an atom's moment, μB": [0.04, 1.1], "each cell's net moment and the sum of its atoms' moments' sizes, μB": [[2.6, 9.3], [3.0, 7.3], [3.3, 6.0]]}, "LDA": {"the residual resistivity, in µΩ·cm": 165, "the same from each cell alone, µΩ·cm": [164, 158, 171], "the same from η of 0.2 to 0.6 eV, µΩ·cm": 170, "the same for each spin alone, along the starting moments and against them, as a mean over the cells with spin, µΩ·cm": [330, 330], "the same for the perfect crystal, which should give zero, µΩ·cm": 18.9, "states at the Fermi level, per eV and atom": 0.53, "the perfect crystal's states there": 0.72, "mean and largest size of an atom's moment, μB": [0.0, 0.0], "each cell's net moment and the sum of its atoms' moments' sizes, μB": [[0.0, 0.0], [0.0, 0.0], [0.0, 0.0]]}}, "the methods' range, as % of their mean": 8, "the resistivity over the number of defects for each 100 of all the sites, µΩ·cm": {"PBEsol": 28, "r²SCAN": 30, "LDA": 28}, "each element's rough share of the states at the Fermi level within the atoms' spheres, in PBEsol, %": {"V": 92, "Si": 8}, "the relaxed cells, in PBEsol": {"density, g/cm³": 4.6, "the perfect crystal's density, g/cm³": 4.76, "swelling over the perfect crystal with as many sites, % by volume (unsure by 0.5 points or more)": -1.3, "the largest principal strain of any cell against the perfect crystal, at equal volumes, % (unsure by up to 2 points)": 0.4, "rms move of the atoms from their sites, Å": 0.08, "shortest and typical distance from an atom of the first element to the nearest of the second, Å": {"V–V": [2.9, 3.03], "V–Si": [2.4, 2.45], "Si–Si": [2.39, 2.45]}}, "the first cell": {"vectors, Å": [[-11.269, 3.891, -0.026], [2.238, 3.928, -12.571], [-6.785, -11.7, -6.271]], "atoms, Å": [["Si", -9.09, -1.19, -15.65], ["Si", -12.35, -0.61, -13.66], ["Si", -12.35, -4.54, -5.27], ["Si", -11.32, -2.64, -15.75], ["Si", -7.9, -3.23, -13.61], ["Si", -12.33, -7.22, -5.22], ["Si", -6.8, -5.14, -9.43], ["Si", -7.91, -4.51, -11.53], ["Si", -9.08, -6.48, -9.37], ["Si", -5.62, -7.16, -7.33], ["Si", -7.93, -7.14, -11.5], ["Si", -4.56, -1.2, -15.72], ["Si", -8.04, -0.54, -13.55], ["Si", -7.93, -4.55, -5.25], ["Si", -6.83, -2.64, -15.74], ["Si", -3.37, -3.25, -13.62], ["Si", -7.98, -7.19, -5.23], ["Si", -12.44, -0.63, -7.36], ["Si", -11.21, -2.54, -9.44], ["Si", -8.09, -3.3, -7.33], ["Si", -10.19, -3.15, -11.53], ["Si", -10.2, 3.14, -13.64], ["Si", -10.1, -0.68, -5.15], ["Si", -11.19, -2.55, -3.23], ["Si", -5.74, 0.72, -13.61], ["Si", -10.14, -3.27, -5.3], ["Si", -13.54, -1.28, -9.45], ["Si", -5.7, -4.51, -7.33], ["Si", -3.39, -4.51, -11.5], ["Si", -4.51, -6.51, -9.47], ["Si", -12.29, -3.31, -7.37], ["Si", -14.69, -3.34, -11.65], ["Si", -13.53, -1.31, -3.15], ["Si", -3.47, -0.59, -13.63], ["Si", -3.37, -4.51, -5.23], ["Si", -2.29, -2.6, -15.72], ["Si", -14.68, -3.25, -5.27], ["Si", -4.56, -1.26, -9.46], ["Si", -7.97, -0.69, -7.41], ["Si", -5.76, -0.54, -11.55], ["Si", -6.91, -2.55, -9.38], ["Si", -3.38, -3.25, -7.34], ["Si", -5.72, -3.21, -11.52], ["Si", -4.52, -1.28, -3.13], ["Si", -5.73, 3.27, -13.68], ["Si", -5.62, -0.62, -5.23], ["Si", -6.93, -2.5, -3.11], ["Si", -1.1, 0.66, -13.63], ["Si", -5.71, -3.25, -5.2], ["Si", -6.79, 2.6, -9.46], ["Si", -10.16, 3.26, -7.37], ["Si", -7.86, 3.15, -11.54], ["Si", -9.0, 1.18, -9.48], ["Si", -5.65, 0.65, -7.33], ["Si", -6.77, 2.64, -3.17], ["Si", -10.15, 3.15, -1.15], ["Si", -7.86, 3.29, -5.29], ["Si", -9.15, 1.37, -3.16], ["Si", -5.61, 0.63, -1.05], ["Si", -7.94, 0.61, -5.23], ["Si", -11.26, 2.61, -9.46], ["Si", -3.42, -0.64, -7.34], ["Si", -1.12, -0.64, -11.52], ["Si", -2.26, -2.63, -9.47], ["Si", -10.13, 0.61, -7.36], ["Si", -12.3, 0.6, -11.59], ["Si", -3.4, -0.63, -1.01], ["Si", -1.06, -0.69, -5.12], ["Si", -2.15, -2.52, -3.14], ["Si", -7.91, 4.53, -13.67], ["Si", -12.38, 0.65, -5.25], ["Si", -2.25, 2.65, -9.42], ["Si", -5.69, 3.29, -7.35], ["Si", -3.34, 3.31, -11.53], ["Si", -4.52, 1.28, -9.42], ["Si", -1.11, 0.61, -7.3], ["Si", -3.42, 0.65, -11.52], ["Si", -9.04, -9.05, -9.42], ["Si", -12.42, -8.46, -7.29], ["Si", -10.15, -8.42, -11.52], ["Si", -4.51, 1.29, -3.14], ["Si", -1.07, 0.56, -1.07], ["Si", -3.39, 0.64, -5.25], ["Si", -11.36, -5.15, -15.78], ["Si", -6.77, 5.26, -9.45], ["Si", -10.13, -7.15, -13.63], ["Si", -5.67, 4.65, -11.56], ["Si", -11.26, -5.13, -9.33], ["Si", -14.68, -4.55, -7.36], ["Si", -12.41, -4.55, -11.5], ["Si", -13.56, -6.5, -9.38], ["Si", -10.18, -7.1, -7.26], ["Si", -12.45, -7.14, -11.5], ["Si", -15.74, -5.09, -15.61], ["Si", -7.91, -8.42, -13.59], ["Si", 1.18, 3.29, -11.43], ["Si", 0.01, 1.29, -9.43], ["Si", -7.89, 4.71, -7.37], ["Si", -10.16, 4.49, -11.55], ["Si", -15.82, -5.17, -9.45], ["Si", -7.96, -8.46, -7.28], ["Si", -5.62, -8.41, -11.58], ["Si", -6.8, -10.51, -9.42], ["Si", -14.68, -7.25, -7.23], ["Si", -10.18, 4.5, -5.24], ["Si", -13.63, -1.3, -15.72], ["Si", -5.65, -4.56, -13.65], ["Si", -5.64, -8.47, -5.22], ["Si", -12.53, -3.33, -13.62], ["Si", -14.53, -3.33, -17.92], ["Si", -6.72, -5.24, -15.73], ["Si", -10.22, -4.52, -13.64], ["Si", -9.03, -6.45, -15.72], ["Si", -5.44, -7.17, -13.72], ["Si", -7.9, -7.01, -17.79], ["V", -14.64, -5.78, -5.23], ["V", -10.19, -1.98, -13.65], ["V", -9.04, -3.86, -15.69], ["V", -10.18, -5.84, -11.52], ["V", -7.87, -5.88, -7.32], ["V", -6.79, -7.79, -9.41], ["V", -10.19, -5.8, -5.17], ["V", -5.7, -1.91, -13.64], ["V", -4.54, -3.82, -15.73], ["V", -12.45, -1.96, -11.56], ["V", -10.19, -1.88, -7.33], ["V", -9.06, -3.88, -9.47], ["V", -12.41, -1.94, -5.29], ["V", -7.91, 2.02, -13.69], ["V", -6.82, -0.02, -15.69], ["V", -5.67, -5.82, -11.53], ["V", -3.4, -5.84, -7.34], ["V", -13.56, -3.87, -9.44], ["V", -5.67, -5.85, -5.24], ["V", -1.21, -1.9, -13.62], ["V", -11.32, 0.01, -15.78], ["V", -7.95, -1.93, -11.52], ["V", -5.67, -1.93, -7.33], ["V", -4.55, -3.87, -9.43], ["V", -7.88, -1.93, -5.27], ["V", -3.42, 1.97, -13.61], ["V", -4.53, -3.89, -3.13], ["V", -10.13, 1.92, -11.54], ["V", -7.9, 1.96, -7.35], ["V", -6.75, 0.0, -9.4], ["V", -10.13, 1.96, -5.29], ["V", -7.86, 1.9, -1.12], ["V", -6.74, 0.06, -3.15], ["V", -3.4, -1.92, -11.54], ["V", -12.41, 1.95, -7.37], ["V", -11.3, 0.02, -9.43], ["V", -3.4, -1.95, -5.24], ["V", -10.17, 5.84, -13.56], ["V", -11.33, -0.02, -3.13], ["V", -5.58, 2.02, -11.52], ["V", -3.38, 1.96, -7.33], ["V", -2.26, 0.0, -9.43], ["V", -5.64, 1.95, -5.25], ["V", -10.13, -9.76, -7.34], ["V", -2.32, 0.04, -3.13], ["V", -7.95, 5.8, -11.54], ["V", -12.37, -5.87, -13.61], ["V", -4.52, 3.91, -9.45], ["V", -14.7, -5.87, -11.48], ["V", -12.48, -5.88, -7.3], ["V", -11.29, -7.78, -9.41], ["V", -1.12, 1.97, -11.52], ["V", 1.07, 1.92, -7.33], ["V", -9.02, 3.89, -9.46], ["V", -1.13, 1.96, -5.23], ["V", -16.93, -5.86, -7.37], ["V", -8.96, 3.94, -3.18], ["V", -5.57, -5.9, -17.81], ["V", -14.62, -1.88, -13.59], ["V", -13.52, -3.88, -15.76], ["V", -10.16, -5.86, -17.81], ["V", -7.89, -5.85, -13.6], ["V", -6.84, -7.82, -15.69]]}, "notes_on_the_results": {"doubts": ["The perfect crystal should give zero, but gives 19 µΩ·cm in PBEsol, 17 µΩ·cm in r²SCAN and 19 µΩ·cm in LDA, as the fit can take low transitions between a crystal's own bands for scattering. This value may be too high by about as much.", "The perfect crystal has few or slow carriers, which so few k-points sample poorly, so with few or weak defects the value may be off severalfold."]}, "run_times": ["relaxations with the learned potential PET-MAD, and not DFT, 4 runs (178 to 189 atoms): 39 to 49 s each on 4 vCPUs (AMD EPYC, Intel Xeon).", "PBEsol test for moments, in VASP, 4 runs (178 to 189 atoms): 1,002 to 1,410 s each on 32 vCPUs (AMD EPYC, Intel Xeon).", "PBEsol relaxation, in VASP, 5 runs (178 to 189 atoms): 495 to 3,022 s each on 32 vCPUs (AMD EPYC, Intel Xeon).", "r²SCAN single point with optical matrix elements, in VASP, 6 runs (178 to 189 atoms): 1,369 to 9,321 s each on 32 vCPUs (AMD EPYC, Intel Xeon).", "PBEsol single point with optical matrix elements, in VASP, 6 runs (178 to 189 atoms): 1,446 to 6,649 s each on 32 vCPUs (AMD EPYC).", "LDA single point with optical matrix elements, in VASP, 6 runs (178 to 189 atoms): 812 to 5,207 s each on 32 vCPUs (AMD EPYC, Intel Xeon)."]}